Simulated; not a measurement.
{"formula": "Li3UV2S6", "space_group": "C2/m", "property": "a calculation that gave no result", "of": {"calculation": "a fit to the energies of spin orders", "settings": {"transition": "Curie"}}, "method": {"name": "a fit to the energies of spin orders, for the crystal as relaxed in r²SCAN", "program": "The DFT code for the ground state"}, "notes": ["The remaining notes are on the crystal's structure and ground state.", "A partly filled 5f shell has several states in r²SCAN, and a calculation can end in one that is up to 0.1 eV per atom above the lowest, with another gap and another ranking of the magnetic orders.", "The ground state's moments on uranium are the spins alone, without the orbital moments that spin–orbit coupling brings. The real moments on uranium, and their order, may be quite different, or they may vanish.", "r²SCAN puts the filled 5f levels of uranium too high and the empty ones too low, so the real gap may be much wider than r²SCAN's.", "r²SCAN can choose the wrong magnetic order, or give one to a crystal that really has none."], "caution": "Some of these results are doubtful; see the notes after them.", "structure": {"cell": {"a": 6.315, "b": 10.937, "c": 6.471, "beta": 108.95}, "sites": [["Li", "2a", 0, 0, 0], ["Li", "4g", 0, 0.3328, 0], ["U", "2d", 0, 0.5, 0.5], ["V", "4h", 0, 0.1667, 0.5], ["S", "4i", 0.2278, 0, 0.7387], ["S", "8j", 0.2451, 0.1759, 0.2629]], "relaxed_in": "r²SCAN", "starting_structure": "a calculated one from the Alexandria database"}, "ground_state": {"method": "r²SCAN", "program": "dft", "energy_above_hull_meV_per_atom": 0, "magnetic_order": "ferromagnetic", "kind_of_order_is_decided_in_this_method": false}, "notes_on_the_results": {"notes": ["Those differ slightly, which adds to the error of any difference between the runs, and can by itself fail a check.", "The calculation in r²SCAN gave no ordering temperature. The couplings were to be fitted to the energies of collinear orders. 16 runs were made, in cells of up to 24 atoms, of which 6 are left out, for moments that changed their sizes or directions. The k-meshes have 48 to 100 points. That leaves too few to fix the couplings, so there are no values. Spins that turn over or change size with their order don't follow a Heisenberg model.", "The remaining notes are on the crystal's structure and ground state.", "The magnetic order is undecided, since the lowest states are too close to rank with confidence.", "The gap depends on the order: in r²SCAN and on the same k-points, another state, with opposed spins and no net moment, has a gap that is 0.09 eV wider."]}, "run_times": {"this_calculation": ["r²SCAN single point, 11 runs (24 atoms, 48 k-points, spin-polarised): 15 to 51 s each on 16 vCPUs (Intel Xeon), summing to 4.6 min.", "r²SCAN single point, 3 runs (12 atoms, 100 k-points, spin-polarised): 45 to 85 s each on 4 vCPUs (Intel Xeon), summing to 3.0 min.", "r²SCAN single point, 2 runs (24 atoms, 48 k-points, spin-polarised): 35 to 44 s each on 16 vCPUs (Intel Xeon).", "Together these used 1.8 vCPU-hours."]}}